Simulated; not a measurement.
{"formula": "Pb3Bi2S6", "space_group": "Cmcm", "property": "the elastic constants, and the bulk, shear and Young's moduli", "method": {"name": "small strains, starting from the crystal as relaxed in LAK", "program": "VASP 6.6.1", "run_in": "LAK", "as_run": ["VASP strained the relaxed crystal, in LAK."], "in_general": "The cell is strained slightly along each independent direction, its atoms are relaxed, and the elastic constants are read from the stresses, in the ground state's own method and magnetic order. The moduli are Hill's means for a dense polycrystal at 0 K. They say how a perfect crystal gives at first, and nothing of when it yields or breaks. Our DFT code, VASP or ABINIT gives the forces and stresses, and our own scripts fit the constants to them. Outside our DFT code they also relax the atoms, and they correct VASP's stress for its cutoff.", "caveats": ["The real crystal has Pb and Bi mixed almost equally on two sites. This is an ordered model of it, with Bi on the one that it seems to prefer."]}, "notes": ["VASP strained the relaxed crystal, in LAK."], "caution": "Some of these results are doubtful; see the notes after them.", "structure": {"cell": {"a": 4.196, "b": 13.878, "c": 21.209}, "sites": [["Pb", "4c", 0, 0.1918, 0.25], ["Bi", "8f", 0, 0.0866, 0.6332], ["Pb", "8f", 0, 0.3605, 0.5498], ["S", "4a", 0, 0, 0], ["S", "4c", 0, 0.8312, 0.25], ["S", "8f", 0, 0.2707, 0.1073], ["S", "8f", 0, 0.4586, 0.6628]], "relaxed_in": "LAK", "starting_structure": "a guess, made by exchanging Pb and Bi on two sites of an entry of the Crystallography Open Database"}, "values": {"bulk_modulus_in_GPa": null, "shear_modulus_in_GPa": null, "Young's_modulus_in_GPa": null}, "notes_on_the_results": {"notes": ["Stiffness: a strain of about 1% moves atoms by up to 0.18 Å, too far for the stresses to be taken as linear in it, so there are no reliable elastic constants. The crystal is very soft along that motion, or unstable. Atoms of the site Bi move furthest, one of them roughly along a, under the strain ε₃ = +1%, ε₆ = −1.5% (x along a and y in the plane of a and b).", "A linear fit to the stresses all the same gives, in GPa, C₁₁ = 85.6, C₁₂ = 25.4, C₁₃ = 19.9, C₂₂ = 63.2, C₂₃ = 28.6, C₃₃ = 77.3, C₄₄ = 9.2, C₅₅ = 0.8, C₆₆ = 8.0 (atoms relaxed under strains of about 1%, x along a and y in the plane of a and b). Hill's mean of those gives a bulk modulus of 41.4 GPa and a shear modulus of 8.5 GPa. These numbers may be far off, and don't count as results."]}, "run_times": {"this_calculation": ["The learned potential PET-OMat, finite-difference Hessian to precondition DFT's relaxation, 6 runs (22 atoms): 14 to 17 s each on 4 vCPUs (AMD EPYC), summing to 93 s.", "VASP, LAK relaxation in a fixed cell for the elastic constants, 6 runs (22 atoms, 40 k-points): from 30 min (7 steps) to 87 min (9 steps) on 16 vCPUs, summing to 5.6 h.", "Together these used 90 vCPU-hours."]}}